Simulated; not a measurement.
{"formula": "Yb3Rh2H12", "space_group": "P-3m1", "property": "relaxed structure and formation energy", "method": {"name": "r²SCAN", "program": "dft", "known_error": "On compounds other than oxides and halides in our tests, it missed measured formation enthalpies by 0.06 eV per atom and volumes by 1.6% on average. Its competing phases and elements may have used any of our builds. Put on one zero, their energies agreed within 0.13 meV per atom in nine of ten, but about one magnetic run in fifty ended in another state."}, "notes": ["A learned potential took the relaxation's first steps, and DFT finished it. No distortion of lower symmetry was looked for, except any that an order of spins or orbitals brings, so the crystal may be unstable against one.", "The hull is built from a list of measured and predicted phases of these elements, in the same method. Most of those were relaxed by a learned potential and then loosely by DFT, which in a few left the potential's cell as it was.", "In our tests the cohesive energies of 22 transition metals missed by 0.4 eV per atom on average, and a compound carries its elements' errors in proportion.", "The formation energy leaves out zero-point energy, which matters with so much hydrogen.", "A label such as Yb1 counts that element's sites, in the structure's order.", "The formation energy is relative to fcc Yb, fcc Rh and H₂ molecules.", "Our list of phases has no other structure of this formula, so none was compared.", "r²SCAN binds trivalent Yb too weakly, by about 0.6 eV for each Yb atom beyond its usual error, and divalent YbCl₂ by 0.4, in our tests against measurement."], "caution": "Some of these results are doubtful; see the notes after them.", "structure": {"cell": {"a": 4.832, "c": 8.121}, "sites": [["Yb", "1a", 0, 0, 0], ["Yb", "2d", "1/3", "2/3", 0.364], ["Rh", "2d", "1/3", "2/3", 0.7472], ["H", "6i", 0.1715, 0.8285, 0.6269], ["H", "6i", 0.4936, 0.5064, 0.8675]], "relaxed_in": "r²SCAN", "before_relaxation": {"source": "a guess, made by putting other elements into another crystal's structure, and relaxing or resizing it with learned potentials", "space_group": "P-3m1", "cell": {"a": 4.827, "c": 8.046}, "sites": [["Yb", "1a", 0, 0, 0], ["Yb", "2d", "1/3", "2/3", 0.3608], ["Rh", "2d", "1/3", "2/3", 0.7466], ["H", "6i", 0.1719, 0.8281, 0.6249], ["H", "6i", 0.4942, 0.5058, 0.8683]]}}, "values": {"formation_energy_eV_per_atom": -0.575, "energy_above_hull_meV_per_atom": 0, "cohesive_energy_eV_per_atom": 3.22, "band_gap_eV": 0.07, "gap_is_direct": true, "least_direct_gap_eV": 0.07, "density_g_per_cm3": 7.46, "volume_Å3_per_atom": 9.66, "magnetic_order": "none", "formation_energy_with_spin_orbit_eV_per_atom": -0.571, "band_gap_with_spin_orbit_eV": 0.0, "states_at_fermi_level_with_spin_orbit_per_eV_per_atom": null, "dimensions_of_bonding": 3, "is_polar": false, "nearest_neighbours_Å": {"Rh–H": 1.66, "Yb–H": 2.37}, "neighbours": {"Yb1": "12 H at 2.65 Å", "Yb2": "12 H (3 at 2.37, 6 at 2.42 and 3 at 2.53 Å), 4 Rh (3 at 2.93 and 1 at 3.11 Å) and 3 Yb at 3.56 Å [YbH₁₂ cuboctahedron]", "Rh": "6 H (3 at 1.66 and 3 at 1.67 Å) and 4 Yb (3 at 2.93 and 1 at 3.11 Å) [RhH₆ octahedron]", "H1": "1 Rh at 1.67 Å and 3 Yb (2 at 2.42 and 1 at 2.53 Å)", "H2": "1 Rh at 1.66 Å and 3 Yb (1 at 2.37 and 2 at 2.65 Å)"}, "lowest_mixture_of_other_formulas": [{"formula": "Yb2RhH6", "space_group": "I4/mmm", "share_of_atoms": 0.529, "formation_energy_eV_per_atom": -0.7, "structure_is_by_analogy": true}, {"formula": "YbRhH4", "space_group": "Cmcm", "share_of_atoms": 0.353, "formation_energy_eV_per_atom": -0.566, "structure_is_from": "Alexandria"}, {"formula": "H2", "share_of_atoms": 0.118}], "energy_above_that_mixture_meV_per_atom": -5}, "notes_on_the_results": {"notes": ["The values with spin–orbit coupling rest on a further run, with no atom moved. All the others leave it out. The states vary steeply with energy near the Fermi level, so their average can be far from the density at that level itself.", "With a gap as narrow as this crystal's, r²SCAN can put the wrong valley lowest, as it does in Ge.", "Through its 12 H, Yb1 shares edges with 12 Yb and 6 Rh. Through its 12 H, Yb2 shares faces with 3 Yb and 4 Rh, edges with 3 Yb, and corners with 6 Yb. Through its 6 H, Rh shares faces with 4 Yb, and edges with 3 Yb.", "The relaxed crystal is itself among the listed phases, one built by analogy with a form of Ba₃Ir₂H₁₂.", "No moments survive from a start with parallel spins.", "The band gap is direct, at a point near k = (0, 0.46, 0.17). The valence bands are as high at L, to within 0.01 eV. r²SCAN puts ytterbium's filled 4f states too high, so the real gap may be much wider than r²SCAN's. Here k is in the reciprocal axes of the conventional cell.", "With spin–orbit coupling any gap is at most 0.01 eV."]}, "run_times": {"relaxation_and_ground_state": ["The learned potential PET-MAD, first guess at the structure, which DFT may not use (17 atoms): 11 s on 4 vCPUs (AMD EPYC).", "r²SCAN single point, 3 runs (17 atoms): from 5 s (243 k-points, light settings) to 12 s (196 k-points) on 4 vCPUs, summing to 29 s.", "r²SCAN single point (17 atoms, 600 k-points): 9 s on 16 vCPUs (Intel Xeon).", "r²SCAN relaxation, 2 runs (17 atoms): 8 s (288 k-points, 2 steps) and 12 s (144 k-points, 6 steps) on 16 vCPUs (Intel Xeon).", "r²SCAN single point (17 atoms, 243 k-points, spin-polarised, light settings): 20 s on 16 vCPUs (Intel Xeon).", "r²SCAN single point with band energies, 2 runs (17 atoms, 320 k-points): 9 s (bands at 41 k-points) and 26 s (bands at 162 k-points) on 16 vCPUs (Intel Xeon).", "r²SCAN+SOC single point with band energies (17 atoms, 196 k-points, bands at 10 k-points): 14 s on 16 vCPUs (Intel Xeon).", "r²SCAN+SOC single point with density of states (17 atoms, 144 k-points, 1,152-point k-mesh for the density of states): 77 s on 16 vCPUs (AMD EPYC).", "Together these used 49 vCPU-minutes."]}}